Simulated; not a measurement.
{"material": "amorphous Si₇₅Al₁₇Ge₈ oxide", "family": "silicate glasses and oxynitrides", "design": {"base": "Si", "second": "Al", "second_percent": 17, "third": "Ge", "third_percent": 8, "fourth": null, "fourth_percent": 0, "nitrogen": 0}, "nominal_atomic_percent": {"Al": 5.83, "Ge": 2.74, "O": 65.69, "Si": 25.73}, "method": "One cell of this glass, which learned potentials quenched from the melt and DFT then relaxed. One cell's values scatter about the glass's. Springs kept the hot anions from pairing. So fast a quench leaves more disorder than a real glass has, and the composition may really crystallise or unmix. VASP then calculated the cells in r²SCAN+rVV10 at one k-point, without spin. A cell counts as relaxed if no force is over 0.15 eV/Å. A learned potential proposes how the ions follow a strain or a field, and directions in which it slides are pinned. That can leave one cell's modulus a fifth too high. The moduli are Voigt's averages, an upper bound. Neighbours are counted within 1.32 times the cation's usual distance to its three nearest anions, and their means are over the cations. The mean bond length averages each kind of bond's median. The formation energy is from the elements' crystals and molecules, whose runs had their own cutoff and k-meshes, with no correction. The electrons' responses are plain r²SCAN's. The spectrum is of independent electrons on a finer mesh, with the empty bands raised by HSE06's shift. Tauc's line is fitted where α is 30,000 to 200,000 per cm, and no gap is given where it ends well below the cells' lowest transitions. The index is at 633 nm, from ε∞ in a finite field, with that spectrum's dispersion.", "check_against_measurements": {"summary": "Against measurements on dense films and bulk glasses of oxides and oxynitrides, this method's mean error, and its root-mean-square error in a change, were: density 1% low and 5% (45 cases); Young's modulus 18% low and 21% (29 cases); index 1% high and 3% (34 cases); dielectric constant κ 3% low and 37% (76 cases); Tauc gap 13% low and 23% (31 cases, and 1 with no value). Over amorphous materials of all sorts, they were 1% high and 2% for 50 bond lengths, and 1% high and 13% for 53 coordination numbers. No formation energy or thermal conductivity was compared.", "properties": {"density": {"bar": "met", "least_change_taken_as_resolved": "12%"}, "Young's modulus": {"bar": "missed, with an error in a change of 21% (23% among films), against a bar of 11% and 64% for predicting no change", "least_change_taken_as_resolved": "26%"}, "refractive index": {"bar": "missed, with an error in a change of 4.1% among films, against a bar of 3.5% and 19% for predicting no change", "least_change_taken_as_resolved": "7%"}, "dielectric constant κ": {"bar": "missed, with an error in a change of 37% (45% among films), against a bar of 15% and 90% for predicting no change", "least_change_taken_as_resolved": "57%"}, "Tauc gap": {"bar": "missed, with an error in a change of 23%, against a bar of 9% and 39% for predicting no change", "least_change_taken_as_resolved": "26%"}, "mean bond length": {"bar": "missed, with an error in a change of 2.7% among films, against a bar of 2% and 22% for predicting no change", "least_change_taken_as_resolved": "4%"}, "mean coordination number": {"bar": "missed, with an error in a change of 13% (15% among films), against a bar of 10% and 69% for predicting no change", "least_change_taken_as_resolved": "17%"}}}, "atoms_in_the_cell": {"Al": 6, "Ge": 3, "O": 67, "Si": 26}, "density_g_per_cm3": 2.309, "youngs_modulus_gpa": 71.262, "mean_coordination": 4.029, "mean_bond_length_angstrom": 1.655, "formation_energy_ev_per_atom": -2.851, "bulk_modulus_gpa": 45.132, "shear_modulus_gpa": 28.808, "failures": [], "structure_from_the_learned_potential": {"cubic_cell_side_angstrom": 11.64, "positions_angstrom": {"Al": [[8.651, 7.636, 4.947], [4.642, 8.422, 5.456], [2.78, 1.406, 4.13], [1.201, 1.018, 1.461], [7.808, 5.165, 6.985], [3.051, 8.197, 3.173]], "Ge": [[0.775, 3.814, 8.798], [0.576, 2.546, 6.194], [11.628, 3.128, 3.226]], "O": [[2.875, 8.726, 5.054], [4.956, 3.053, 1.056], [4.703, 7.574, 3.864], [0.157, 4.205, 5.831], [4.95, 11.366, 2.966], [1.595, 5.311, 8.396], [3.906, 4.657, 5.592], [6.375, 9.176, 2.655], [10.831, 1.513, 6.273], [5.28, 4.606, 3.233], [1.241, 10.81, 4.826], [11.044, 4.77, 3.068], [1.321, 7.124, 3.385], [11.056, 6.46, 6.892], [0.778, 7.908, 8.631], [3.892, 2.654, 3.824], [7.141, 4.168, 1.476], [6.319, 4.466, 6.541], [10.627, 4.808, 0.441], [0.167, 0.019, 2.4], [6.666, 2.285, 3.188], [7.313, 11.408, 3.784], [11.482, 9.275, 3.235], [2.654, 0.664, 2.511], [10.793, 4.157, 8.263], [5.097, 7.616, 6.931], [4.693, 9.283, 8.871], [3.032, 9.698, 2.333], [2.579, 4.869, 3.393], [4.793, 11.597, 7.57], [6.267, 6.737, 1.701], [11.04, 7.063, 1.809], [8.471, 9.138, 5.899], [10.232, 7.287, 4.316], [7.209, 8.498, 8.387], [4.072, 2.014, 10.536], [8.236, 6.859, 6.599], [0.85, 3.637, 10.533], [7.566, 5.98, 11.255], [0.598, 6.269, 10.613], [3.223, 0.781, 5.668], [4.524, 2.575, 7.157], [5.521, 9.851, 5.085], [10.298, 11.349, 4.496], [4.229, 4.903, 8.168], [9.219, 4.515, 6.244], [8.376, 1.543, 5.242], [6.115, 3.947, 10.336], [5.589, 6.597, 9.487], [10.24, 2.268, 3.742], [3.843, 4.726, 10.778], [3.042, 6.953, 9.612], [2.647, 10.08, 7.239], [1.467, 5.167, 1.113], [3.209, 7.017, 1.85], [0.444, 8.869, 6.307], [1.786, 0.872, 11.49], [1.216, 2.316, 4.503], [4.054, 11.418, 0.455], [1.401, 2.522, 7.753], [0.741, 2.661, 1.776], [5.853, 1.17, 5.464], [7.274, 7.142, 4.082], [9.905, 8.504, 7.995], [3.171, 11.314, 9.593], [8.8, 5.958, 1.992], [7.837, 5.239, 8.726]], "Si": [[3.698, 11.103, 2.004], [4.752, 3.372, 11.113], [0.497, 4.913, 11.499], [4.798, 4.139, 6.852], [3.802, 10.565, 8.317], [10.343, 5.598, 1.831], [3.261, 0.608, 10.92], [9.913, 1.218, 4.94], [7.423, 5.724, 1.214], [4.593, 1.119, 6.45], [11.371, 7.693, 3.271], [7.032, 1.248, 4.39], [11.611, 10.795, 3.718], [2.122, 5.979, 2.323], [1.467, 6.647, 9.323], [6.061, 10.406, 3.673], [3.915, 4.224, 4.036], [5.965, 3.444, 2.306], [6.168, 7.611, 3.052], [1.8, 9.684, 5.894], [11.334, 7.955, 7.426], [8.429, 8.355, 7.298], [10.656, 4.894, 6.787], [5.64, 8.077, 8.365], [6.895, 5.338, 9.96], [4.082, 5.727, 9.515]]}}, "structure_relaxed_by_dft": {"cubic_cell_side_angstrom": 11.621, "positions_angstrom": {"Al": [[8.631, 7.609, 4.932], [4.62, 8.394, 5.453], [2.79, 1.384, 4.125], [1.187, 1.023, 1.461], [7.8, 5.151, 6.953], [3.035, 8.176, 3.166]], "Ge": [[0.789, 3.814, 8.775], [0.606, 2.543, 6.179], [11.621, 3.138, 3.237]], "O": [[2.864, 8.718, 5.04], [4.941, 3.062, 1.067], [4.681, 7.549, 3.864], [0.177, 4.2, 5.79], [4.922, 11.34, 2.985], [1.614, 5.311, 8.378], [3.87, 4.63, 5.596], [6.35, 9.151, 2.658], [10.83, 1.522, 6.276], [5.274, 4.604, 3.249], [1.247, 10.818, 4.818], [11.013, 4.775, 3.069], [1.329, 7.106, 3.374], [11.047, 6.456, 6.86], [0.776, 7.903, 8.608], [3.899, 2.633, 3.815], [7.134, 4.17, 1.478], [6.304, 4.468, 6.509], [10.601, 4.804, 0.438], [0.147, 0.03, 2.397], [6.667, 2.281, 3.187], [7.301, 11.385, 3.772], [11.492, 9.26, 3.248], [2.637, 0.657, 2.508], [10.79, 4.147, 8.218], [5.068, 7.59, 6.928], [4.678, 9.262, 8.869], [3.013, 9.675, 2.323], [2.568, 4.84, 3.385], [4.8, 11.571, 7.572], [6.241, 6.722, 1.687], [11.031, 7.065, 1.801], [8.445, 9.122, 5.864], [10.211, 7.274, 4.302], [7.19, 8.485, 8.36], [4.062, 2.014, 10.523], [8.222, 6.847, 6.582], [0.848, 3.625, 10.511], [7.562, 5.974, 11.225], [0.598, 6.256, 10.59], [3.221, 0.781, 5.675], [4.527, 2.568, 7.172], [5.511, 9.818, 5.09], [10.278, 11.326, 4.506], [4.234, 4.901, 8.163], [9.211, 4.512, 6.2], [8.363, 1.533, 5.253], [6.092, 3.95, 10.322], [5.585, 6.591, 9.475], [10.235, 2.267, 3.756], [3.82, 4.725, 10.772], [3.043, 6.96, 9.603], [2.64, 10.066, 7.233], [1.458, 5.151, 1.112], [3.22, 6.995, 1.845], [0.44, 8.868, 6.283], [1.778, 0.871, 11.477], [1.236, 2.3, 4.49], [4.053, 11.403, 0.457], [1.439, 2.526, 7.734], [0.737, 2.667, 1.777], [5.842, 1.165, 5.457], [7.252, 7.109, 4.073], [9.885, 8.498, 7.968], [3.158, 11.296, 9.581], [8.784, 5.979, 1.981], [7.818, 5.231, 8.693]], "Si": [[3.682, 11.08, 2.002], [4.735, 3.373, 11.104], [0.491, 4.9, 11.477], [4.789, 4.132, 6.847], [3.797, 10.545, 8.312], [10.324, 5.601, 1.827], [3.252, 0.611, 10.904], [9.903, 1.216, 4.953], [7.411, 5.723, 1.202], [4.593, 1.114, 6.458], [11.363, 7.68, 3.27], [7.025, 1.244, 4.39], [11.593, 10.787, 3.718], [2.129, 5.958, 2.313], [1.47, 6.649, 9.305], [6.046, 10.383, 3.679], [3.904, 4.204, 4.038], [5.959, 3.444, 2.313], [6.142, 7.582, 3.049], [1.798, 9.682, 5.882], [11.314, 7.95, 7.403], [8.411, 8.351, 7.274], [10.65, 4.89, 6.743], [5.624, 8.057, 8.358], [6.885, 5.33, 9.933], [4.07, 5.723, 9.508]]}}, "run_times": ["melt and quench on the learned potential PET-MAD-S 1.6 (with VASP's single points, to correct its pressure), 6 runs (99 to 102 atoms): 4,592 to 7,268 s each on 4 vCPUs (AMD EPYC, Intel Xeon).", "r²SCAN+rVV10 relaxation in VASP, 6 runs (99 to 102 atoms): 471 to 1,188 s each on 16 vCPUs (AMD EPYC, Intel Xeon).", "r²SCAN response to a field in VASP, 4 runs (99 to 102 atoms): 878 to 2,991 s each on 16 vCPUs (AMD EPYC, Intel Xeon).", "r²SCAN+rVV10 force constants in VASP, 4 runs (99 to 102 atoms): 1,044 to 2,287 s each on 16 vCPUs (AMD EPYC, Intel Xeon).", "r²SCAN+rVV10 elastic constants in VASP, 6 runs (99 to 102 atoms): 1,814 to 2,762 s each on 16 vCPUs (AMD EPYC, Intel Xeon).", "HSE06 levels in VASP, 4 runs (99 to 102 atoms): 152 to 215 s each on 16 vCPUs (AMD EPYC, Intel Xeon).", "r²SCAN optical spectrum in VASP, 4 runs (99 to 102 atoms): 567 to 1,189 s each on 16 vCPUs (AMD EPYC, Intel Xeon).", "r²SCAN response to a field in VASP (again, by damped steps, as the Born charges had missed their sum rule), 2 runs (102 atoms): 2,845 to 2,928 s each on 16 vCPUs (AMD EPYC)."]}